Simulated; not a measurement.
{"formula": "Hf2ON2", "space_group": "P1", "property": "refractive index and optical absorption", "method": {"name": "r²SCAN by independent particles, moved to HSE06's gap, without excitons, local fields, phonons or spin–orbit coupling", "program": "dft", "known_error": "In our tests on 54 crystals with direct gaps over 1.2 eV, it missed the refractive index measured below the gap by 3% on average, while Abbe numbers were about a quarter too high, and absorption near the edge was often only half the measured."}, "notes": ["The onsets share the error of HSE06's gap. In our tests on 150 semiconductors to which it gave 1 to 4 eV, HSE06 missed the measured gap by 0.3 eV on average, and was up to about 1 eV too narrow in ionic ones.", "The remaining notes are on the crystal's structure and ground state.", "The gap in r²SCAN is typically 20 to 30% too narrow, by our tests."], "values": {"refractive_index_at_long_wavelengths": 2.48, "electronic_permittivity": 6.14, "refractive_index_at_589_nm": 2.58, "refractive_index_at_589_nm_by_polarisation": {"at 46° from a": 2.55, "at 39° from b": 2.58, "at 48° from a": 2.6}, "birefringence_at_long_wavelengths": 0.037, "birefringence_at_589_nm": 0.044, "abbe_number": 20, "onset_of_direct_absorption_at_1_per_μm_eV": 3.57, "onset_above_band_gap_eV": 0.57, "onset_of_direct_absorption_at_10_per_μm_eV": 4.2, "direct_absorption_at_589_nm_per_μm": 0, "efficiency_of_an_ideal_solar_cell_0.5_μm_thick_by_direct_absorption_percent": 1.3}, "structure": {"cell": {"a": 8.701, "b": 8.704, "c": 8.708, "alpha": 109.4, "beta": 109.61, "gamma": 109.39}, "sites": [["Hf", "1a", 0, 0, 0], ["Hf", "1a", 0.0002, 0.494, 0.4993], ["Hf", "1a", 0.0345, 0.2881, 0.8212], ["Hf", "1a", 0.2216, 0.2517, 0.5469], ["Hf", "1a", 0.2441, 0.0434, 0.7881], ["Hf", "1a", 0.2506, 0.5458, 0.2971], ["Hf", "1a", 0.2866, 0.8199, 0.0444], ["Hf", "1a", 0.4689, 0.7771, 0.7445], ["Hf", "1a", 0.4992, 0.0698, 0.5712], ["Hf", "1a", 0.4995, 0.5714, 0.0774], ["Hf", "1a", 0.528, 0.2713, 0.3159], ["Hf", "1a", 0.7201, 0.759, 0.5461], ["Hf", "1a", 0.7373, 0.5225, 0.7868], ["Hf", "1a", 0.7524, 0.0432, 0.3021], ["Hf", "1a", 0.784, 0.328, 0.0431], ["Hf", "1a", 0.961, 0.7828, 0.26], ["O", "1a", 0.015, 0.2602, 0.0701], ["O", "1a", 0.0249, 0.7662, 0.0313], ["O", "1a", 0.2041, 0.7599, 0.7583], ["O", "1a", 0.4802, 0.4883, 0.2787], ["O", "1a", 0.5179, 0.7951, 0.014], ["O", "1a", 0.5196, 0.0628, 0.8367], ["O", "1a", 0.8026, 0.5532, 0.5655], ["O", "1a", 0.9862, 0.0443, 0.2508], ["N", "1a", 0.0223, 0.5778, 0.297], ["N", "1a", 0.2146, 0.9884, 0.5176], ["N", "1a", 0.2381, 0.5702, 0.0533], ["N", "1a", 0.262, 0.5026, 0.5294], ["N", "1a", 0.2814, 0.0784, 0.0617], ["N", "1a", 0.3012, 0.3086, 0.827], ["N", "1a", 0.4801, 0.3105, 0.5484], ["N", "1a", 0.4905, 0.8065, 0.5173], ["N", "1a", 0.5101, 0.0176, 0.3211], ["N", "1a", 0.7026, 0.5232, 0.0144], ["N", "1a", 0.7174, 0.7723, 0.8064], ["N", "1a", 0.7371, 0.2601, 0.2428], ["N", "1a", 0.7603, 0.8073, 0.334], ["N", "1a", 0.7829, 0.2935, 0.7826], ["N", "1a", 0.9773, 0.0034, 0.747], ["N", "1a", 0.9768, 0.2714, 0.5607]], "relaxed_in": "r²SCAN", "starting_structure": "a calculated one from the Materials Project"}, "ground_state": {"method": "r²SCAN", "program": "dft", "energy_above_hull_meV_per_atom": 0, "magnetic_order": "none"}, "notes_on_the_results": {"notes": ["Every transition is moved up by 0.74 eV, which makes the least direct gap 3.21 eV, as in HSE06. The band gap in HSE06 is 3.01 eV, and without phonons nothing is absorbed between the two.", "The transition across r²SCAN's least direct gap, at Γ, is weak: its Kane energy 2|p|²/m is 0.03 eV, as a mean over polarisations. The first transition at that point whose mean Kane energy is 1 eV or more lies 1.50 eV higher.", "Direct absorption that is under 1 per μm, but can still matter in a thick piece, begins at the least direct gap of 3.21 eV.", "Some polarisation reaches 1 per μm at 3.35 eV, and at 3.75 eV all of them do, a spread of 0.40 eV. The first polarisation lies at 48° from c and the last at 36° from c, 84° apart.", "Up to 10 eV, the mean ε₂, smoothed, has peaks of 7.1 at 5.2 eV and 7.1 at 7.3 eV.", "Sunlight (AM1.5G) offers 1.8 mA/cm² above the band gap of 3.01 eV, of which a film 500 nm thick on a mirror, with no reflection at its front, absorbs 0.5 by direct transitions. With only the radiative loss of a perfect absorber with that gap, a film's efficiency would be 1.3%."]}, "run_times": {"this_property": ["HSE06 single point with band energies (40 atoms, 3×3×3 k-mesh, bands at 8 k-points): 3.8 min on 32 vCPUs (AMD EPYC).", "r²SCAN single point with independent-particle optics, 2 runs (40 atoms, 48 k-points): 1.8 min (1 k-point for the optics, 135 empty bands) and 61 min (192 empty bands) on 16 vCPUs (AMD EPYC).", "Together these used 19 vCPU-hours."]}}